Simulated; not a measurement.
{"formula": "Rb2Mn(SeO4)2·6H2O", "space_group": "P2_1/c", "property": "relaxed structure and formation energy", "method": {"name": "r²SCAN+U (U = 1.7 eV on Mn)", "program": "dft", "known_error": "On oxides and halides with a U in our tests, it missed measured formation enthalpies by 0.03 eV per atom and volumes by 1% on average. Its competing phases and elements may have used any of our builds. Put on one zero, their energies agreed within 0.13 meV per atom in nine of ten, but about one magnetic run in fifty ended in another state."}, "notes": ["The hull is built from a list of measured and predicted phases of these elements, in the same method. Most of those were relaxed by a learned potential and then loosely by DFT, which in a few left the potential's cell as it was.", "The energies of the metals with a U, and of O₂, F₂ and Cl₂, each have a shift that is fitted to measured formation enthalpies.", "The formation energy leaves out zero-point energy, which matters with so much hydrogen.", "A label such as H1 counts that element's sites, in the structure's order.", "The formation energy is relative to bcc Rb, Mn's fitted energy, H₂ molecules, trigonal Se and O₂'s fitted energy.", "Our list of phases has no other structure of this formula, so none was compared.", "In our tests on oxides of divalent Mn or Ni, the gap in r²SCAN with a U was mostly too narrow, by up to 1.8 eV.", "r²SCAN+U can choose the wrong magnetic order, or give one to a crystal that really has none."], "caution": "Some of these results are doubtful; see the notes after them.", "structure": {"cell": {"a": 6.392, "b": 12.702, "c": 9.399, "beta": 104.88}, "sites": [["Rb", "4e", 0.3427, 0.156, 0.6361], ["Mn", "2a", 0, 0, 0], ["H", "4e", 0.0082, 0.6884, 0.6518], ["H", "4e", 0.0749, 0.5996, 0.7718], ["H", "4e", 0.0994, 0.1265, 0.2492], ["H", "4e", 0.3203, 0.0908, 0.2167], ["H", "4e", 0.3347, 0.643, 0.5244], ["H", "4e", 0.345, 0.5615, 0.4014], ["Se", "4e", 0.2713, 0.6357, 0.093], ["O", "4e", 0.0217, 0.1151, 0.826], ["O", "4e", 0.0397, 0.678, 0.12], ["O", "4e", 0.1706, 0.1126, 0.1704], ["O", "4e", 0.2293, 0.5661, 0.9411], ["O", "4e", 0.3017, 0.5695, 0.4938], ["O", "4e", 0.3997, 0.5605, 0.2315], ["O", "4e", 0.4294, 0.7368, 0.0847]], "relaxed_in": "r²SCAN+U (U = 1.7 eV on Mn)", "before_relaxation": {"source": "a measured one from the Crystallography Open Database", "space_group": "P2_1/c", "cell": {"a": 6.379, "b": 12.76, "c": 9.45, "beta": 105.19}, "sites": [["Rb", "4e", 0.3444, 0.1546, 0.6359], ["Mn", "2a", 0, 0, 0], ["H", "4e", 0.023, 0.682, 0.659], ["H", "4e", 0.048, 0.602, 0.751], ["H", "4e", 0.115, 0.12, 0.214], ["H", "4e", 0.297, 0.088, 0.207], ["H", "4e", 0.332, 0.627, 0.508], ["H", "4e", 0.35, 0.561, 0.425], ["Se", "4e", 0.2672, 0.6373, 0.0922], ["O", "4e", 0.0243, 0.1136, 0.8295], ["O", "4e", 0.0382, 0.68, 0.12], ["O", "4e", 0.1699, 0.1106, 0.17], ["O", "4e", 0.224, 0.5701, 0.9412], ["O", "4e", 0.3007, 0.569, 0.4933], ["O", "4e", 0.3928, 0.5621, 0.228], ["O", "4e", 0.4267, 0.7366, 0.0852]]}}, "values": {"formation_energy_eV_per_atom": -1.27, "energy_above_hull_meV_per_atom": 0, "band_gap_eV": 3.01, "gap_is_direct": false, "least_direct_gap_eV": 3.05, "density_g_per_cm3": 2.79, "volume_Å3_per_atom": 11.89, "magnetic_order": "ferromagnetic", "kind_of_order_is_decided_in_this_method": false, "net_moment_μB_per_formula_unit": 5.0, "dimensions_of_bonding": 3, "is_polar": false, "nearest_neighbours_Å": {"H–O": 0.98, "Se–O": 1.64, "Mn–O": 2.14, "Rb–O": 2.89}, "neighbours": {"Rb": "8 O at 2.89 to 3.34 Å [2 more O at 3.72 to 3.80 Å]", "Mn": "6 O (2 at 2.14, 2 at 2.21 and 2 at 2.22 Å) [MnO₆ octahedron]", "H1, H2, H5 and H6": "1 O at 0.98 to 0.99 Å, facing 1 O at 1.69 to 1.74 Å (O–H···O 172 to 176°)", "H3 and H4": "1 O at 0.98 Å, facing 1 O at 1.77 to 1.81 Å (O–H···O 169°)", "Se": "4 O (1 at 1.64 and 3 at 1.65 Å) [SeO₄ tetrahedron]", "O1 and O3": "2 H at 0.98 to 0.99 Å (106 to 108° apart), 1 Mn at 2.21 to 2.22 Å and 1 Rb at 3.09 to 3.18 Å", "O2 and O6": "1 Se at 1.65 Å and 1 Rb at 2.89 to 2.97 Å", "O4 and O7": "1 Se at 1.64 to 1.65 Å and 2 Rb at 2.98 to 3.34 Å", "O5": "2 H at 0.98 Å (106° apart) and 1 Mn at 2.14 Å"}, "shortest_distances_of_other_pairs_Å": {"Rb–Se": 3.68}, "lowest_mixture_of_other_formulas": [{"formula": "H2O", "space_group": "Cmc2_1", "share_of_atoms": 0.572, "formation_energy_eV_per_atom": -1.094, "structure_is_from": "the Materials Project"}, {"formula": "Rb2SeO4", "space_group": "Pnma", "share_of_atoms": 0.157, "formation_energy_eV_per_atom": -1.632, "structure_is_from": "the Materials Project"}, {"formula": "Mn(SeO3)2", "space_group": "P2_1/c", "share_of_atoms": 0.139, "formation_energy_eV_per_atom": -1.211, "structure_is_from": "the Materials Project"}, {"formula": "Rb3HSe2O8", "space_group": "C2/c", "share_of_atoms": 0.079, "formation_energy_eV_per_atom": -1.461, "structure_is_from": "the Materials Project"}, {"formula": "RbMn6O12", "space_group": "P-1", "share_of_atoms": 0.053, "formation_energy_eV_per_atom": -1.944, "structure_is_from": "the Materials Project"}], "energy_above_that_mixture_meV_per_atom": -1}, "measured": ["Measured at an unlisted temperature: a = 6.379 Å, b = 12.760 Å, c = 9.450 Å and β = 105.19° (Euler et al., Zeitschrift für Kristallographie - New Crystal Structures 218, 265, 2003; COD 8100423). The relaxed volume is 0.7% smaller. In the measured cell, the relaxed fractional coordinates put every atom but H within 0.07 Å of its measured place, and every H within 0.38 Å. A measured place of H is often rough, above all where it was found with X-rays, which hardly see H and put it too near the atom that it is bonded to.", "Measured: density 2.748 g/cm³."], "notes_on_the_results": {"notes": ["DFT reaches this structure both by itself and after a learned potential has taken the relaxation's first steps. No distortion of lower symmetry was looked for, except any that an order of spins or orbitals brings, so the crystal may be unstable against one.", "The lowest orders that were compared lie within 1 meV per magnetic atom of each other, so in this method the crystal would order only below about 10 K, if at all, unless other pairs of spins couple more strongly.", "The relaxed crystal is itself among the listed phases, one from the Materials Project, and the Materials Project or the COD lists a sample in its space group.", "The magnetic order is undecided, since the lowest states are too close to rank with confidence.", "Occupations of the d shells' natural orbitals, out of 1 for each spin, with U = 1.7 eV on Mn: Mn, majority 1.00 × 3, 0.99 × 2 and minority 0.09, 0.07, 0.02, 0.01 × 2.", "The band gap is indirect, from the zone-boundary point k = (0.5, 0, 0) to Γ. Both edges of the gap belong to the majority spin. The least direct gap within one spin lies at Γ. Here k is in the reciprocal axes of the conventional cell."]}, "run_times": {"relaxation_and_ground_state": ["The learned potential PET-OMat, first guess at the structure, which DFT may not use (62 atoms): 20 s on 4 vCPUs (AMD EPYC).", "r²SCAN+U single point, 12 runs (spin-polarised): from 13 s (62 atoms, 12 k-points, light settings) to 56 s (62 atoms, 48 k-points) on 16 vCPUs (AMD EPYC), summing to 5.0 min.", "r²SCAN+U relaxation, 2 runs (62 atoms, 12 k-points, spin-polarised, 7 steps): 36 to 49 s each on 16 vCPUs (AMD EPYC).", "r²SCAN+U single point with band energies, 2 runs (62 atoms, 48 k-points, spin-polarised): 49 s (bands at 20 k-points) and 94 s (bands at 69 k-points) on 16 vCPUs (AMD EPYC).", "Together these used 2.4 vCPU-hours."]}}